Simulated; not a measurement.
{"formula": "BaHgSbH", "space_group": "P3m1", "property": "refractive index and optical absorption", "method": {"name": "r²SCAN with spin–orbit coupling, by independent particles, with the shift that would give HSE06's gap without the coupling, and without excitons, local fields or phonons", "program": "dft"}, "notes": ["Optical spectrum by independent particles, in the DFT code with r²SCAN and spin–orbit coupling, on the structure that r²SCAN+rVV10 relaxed, without excitons, local fields or phonons. Each transition is smeared by 0.1 eV, which limits how well an onset is placed.", "The remaining notes are on the crystal's structure and ground state.", "The ground state's two gaps alone don't show whether spin–orbit coupling has inverted the bands.", "With spin–orbit coupling a gap in r²SCAN+rVV10 is usually too narrow, unless the bands are inverted, so it needn't be nearer the real one than the gap without."], "caution": "Some of these results are doubtful; see the notes after them.", "structure": {"cell": {"a": 4.744, "c": 5.22}, "sites": [["Ba", "1a", 0, 0, 0], ["Hg", "1b", "1/3", "2/3", 0.4243], ["Sb", "1c", "2/3", "1/3", 0.5627], ["H", "1b", "1/3", "2/3", 0.0596]], "relaxed_in": "r²SCAN+rVV10", "starting_structure": "a calculated one from the Alexandria database"}, "values": {"refractive_index_at_589_nm": null, "onset_of_direct_absorption_at_1_per_μm_eV": null}, "ground_state": {"method": "r²SCAN+rVV10", "program": "dft", "energy_above_hull_meV_per_atom": 0, "magnetic_order": "none"}, "notes_on_the_results": {"notes": ["Since the unshifted direct gap with the coupling is so narrow, none of the figures in these notes is given as a value.", "Every transition is moved up by 0.28 eV, which without the coupling would make the least direct gap 0.53 eV, as in HSE06. The coupling narrows r²SCAN's least direct gap by 0.18 eV, to 0.08 eV, which the shift makes 0.35 eV. It narrows r²SCAN's band gap by 0.18 eV, and the same change turns the 0.53 eV in HSE06 into 0.35 eV.", "Averaged over polarisations, absorption reaches 1 per μm (10⁴ cm⁻¹) at 0.35 eV, which is at the band gap of 0.35 eV, and 10 per μm at 1.26 eV. At 589 nm (2.10 eV) it is 17 per μm.", "Some polarisation reaches 1 per μm at 0.35 eV, and at 1.05 eV all of them do, a spread of 0.69 eV. By axis, it is first reached at 0.35 eV across c and 1.05 eV along c.", "Up to 7 eV, the mean ε₂, smoothed by 0.1 eV, has a peak of 20 at 3.2 eV.", "With the ions held, the mean permittivity is 17.34 in the static limit, for a long-wave index of 4.16 and a birefringence of 1.595. At 589 nm the mean refractive index is 3.68 (3.78 across c and 3.56 along c), with a birefringence of 0.221. That photon's energy lies above the direct gap, so the index there is the real part of a complex one, and can change fast with the wavelength. The mean index rises by 0.4058 from 656 to 486 nm, for an Abbe number of 6.6, which doesn't count, since the crystal absorbs at or near those wavelengths.", "Sunlight (AM1.5G) offers 67.7 mA/cm² above the band gap of 0.35 eV, of which a film 500 nm thick on a mirror, with no reflection at its front, absorbs 66.5. With only the radiative loss of a perfect absorber with that gap, the film's efficiency would be 7.2%.", "Without the coupling, by the same functional and shift, absorption would reach 1 per μm at 0.53 eV, which is at its band gap of 0.53 eV; the spread between polarisations would be 0.60 eV; at 589 nm the absorption would be 17 per μm and the index 3.63; the film's efficiency would be 16.1%.", "The shift exceeds the unshifted direct gap with the coupling, so the strength of the absorption near the edge is uncertain. The coupling could be strong enough here to have inverted the bands, which this crystal's symmetry wouldn't show. If it has, this isn't an ordinary insulator's spectrum. With the coupling the unshifted direct gap is under 0.15 eV. In this sum one k-point at so narrow a gap stands for its whole cell of the mesh, or is missed, so the absorption near the edge and the permittivity can be out several times over.", "The remaining notes are on the crystal's structure and ground state.", "In r²SCAN+rVV10, a gap as narrow as this crystal's is often half the real one, or less."], "on_the_method": {"known_error": "Our tests don't cover a spectrum that fails its checks."}}, "run_times": {"this_property": ["r²SCAN single point, 2 runs (4 atoms): 5 s (5×5×5 k-mesh) and 9 s (448 k-points) on 4 vCPUs (Intel Xeon).", "r²SCAN single point with band energies, 3 runs (4 atoms, 288 k-points): from 10 s (bands at 3 k-points) to 21 s (bands at 132 k-points) on 4 vCPUs (Intel Xeon), summing to 42 s.", "HSE06 single point (4 atoms, 144 k-points): 16 s on 16 vCPUs (Intel Xeon).", "HSE06 single point with band energies (4 atoms, 144 k-points, bands at 3 k-points): 13 s on 16 vCPUs (AMD EPYC).", "r²SCAN+SOC single point with band energies (4 atoms, 144 k-points, with a search for the band edges over many further k-points): 5 s on 16 vCPUs (AMD EPYC).", "r²SCAN+SOC ground state and band symmetries (4 atoms, 6×6×6 k-mesh): 14 s on 16 vCPUs (Intel Xeon).", "r²SCAN+SOC single point with independent-particle optics (4 atoms, 448 k-points, 28,672-point k-mesh for the optics, 96 bands): 6.3 min on 16 vCPUs (Intel Xeon).", "r²SCAN single point with independent-particle optics (4 atoms, 448 k-points, 28,672-point k-mesh for the optics, 48 bands): 33 s on 16 vCPUs (AMD EPYC).", "r²SCAN single point with independent-particle optics (4 atoms, 448 k-points, 48 bands, k·p interpolation between the k-points): 42 s on 4 vCPUs (Intel Xeon).", "Together these used 2.2 vCPU-hours."]}}